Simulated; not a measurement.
{"formula": "YMoN3", "space_group": "P2_1/m", "property": "quasiparticle band gap", "method": {"name": "G₀W₀ from r²SCAN, without phonons or spin–orbit coupling, but for the values that name the coupling", "program": "dft", "known_error": "In our tests on nine chalcogenides, nitrides and silicides of early transition metals, G₀W₀ from r²SCAN missed the measured gap by 0.15 eV on average, and was usually too wide."}, "notes": ["For the gap with spin–orbit coupling, each band edge is moved as the coupling moves it in r²SCAN.", "The DFT code gives the quasiparticle levels, and our own scripts extrapolate them in plane waves and k-points and interpolate them onto a denser mesh of k-points.", "Coordinates of k are in the reciprocal axes of the conventional cell."], "caution": "Some of these results are doubtful; see the notes after them.", "structure": {"cell": {"a": 5.565, "b": 3.661, "c": 8.011, "beta": 109.86}, "sites": [["Y", "2e", 0.2186, 0.25, 0.1839], ["Mo", "2e", 0.1603, 0.25, 0.6749], ["N", "2e", 0.0766, 0.25, 0.8789], ["N", "2e", 0.497, 0.25, 0.7317], ["N", "2e", 0.9938, 0.25, 0.3905]], "relaxed_in": "r²SCAN", "starting_structure": "a calculated one from the Alexandria database"}, "values": {"band_gap_eV": 2.27, "gap_type": "indirect", "valence_top_at": "near k = (0.49, 0.27, −0.5)", "conduction_bottom_at": "Γ", "least_direct_gap_eV": 2.37, "least_direct_gap_at": "Γ", "numerical_error_eV": 0.06, "quasiparticle_weight_at_valence_top": 0.75, "quasiparticle_weight_at_conduction_bottom": 0.76, "gap_between_the_same_states_in_r²SCAN_eV": 1.52, "gap_between_the_same_states_with_bare_exchange_eV": 9.1, "band_gap_with_spin_orbit_eV": 2.27, "least_direct_gap_with_spin_orbit_eV": 2.37}, "ground_state": {"method": "r²SCAN", "program": "dft", "energy_above_hull_meV_per_atom": 17, "band_gap_eV": 1.52, "magnetic_order": "none"}, "notes_on_the_results": {"notes": ["Those differ slightly, which adds to the error of any difference between the runs, and can by itself fail a check.", "On 64 k-points, with the screening and the empty bands cut off at 100 eV, G₀W₀'s gap is an unconverged 2.13 eV. Extrapolating the mesh, from 32 and 64 points, changes that by −0.01 eV. Extrapolating the basis, by runs with harder PAW files and cutoffs of up to 260 eV on a coarser mesh, and by a remainder that is fitted to higher cutoffs in small cells, changes it by +0.15 eV. An edge lies between the mesh's points, where the correction is interpolated. The numerical error is about ±0.06 eV, mostly from the basis.", "Spin–orbit coupling changes r²SCAN's gap by under 0.02 eV.", "The remaining notes are on the crystal's structure and ground state.", "The crystal lies 17 meV per atom above another structure of this formula, one from the Materials Project in space group C2/c."]}, "run_times": {"this_property": ["G₀W₀@r²SCAN quasiparticle energies with their ground state, 2 runs (10 atoms, 389 bands, 100 eV screening cutoff): 7 s (4 k-points) and 30 s (32 k-points) on 4 vCPUs (Intel Xeon).", "G₀W₀@r²SCAN quasiparticle energies with their ground state (10 atoms, 64 k-points, 389 bands, 100 eV screening cutoff): 19 s on 16 vCPUs (Intel Xeon).", "G₀W₀@r²SCAN quasiparticle energies with their ground state, 3 runs (10 atoms, 4 k-points): from 48 s (415 bands, 105 eV screening cutoff) to 10 min (1,501 bands, 260 eV screening cutoff) on 4 vCPUs (Intel Xeon), summing to 13 min.", "r²SCAN single point with band energies, 2 runs (10 atoms, 60 k-points): 7 s (bands at 21 k-points) and 8 s (bands at 2 k-points) on 4 vCPUs (Intel Xeon).", "r²SCAN+SOC single point with band energies (10 atoms, 60 k-points, with a search for the band edges over many further k-points): 12 s on 16 vCPUs (Intel Xeon).", "Together these used 63 vCPU-minutes."]}}